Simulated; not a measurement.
{"formula": "C2H5NaO6P2Zn", "space_group": "P2_1/c", "property": "point defect", "of": {"defect": "O vacancy", "site": ["O", "4e", 0.3802, 0.5425, 0.0753]}, "method": {"name": "r²SCAN+rVV10 supercell at one k-point, searched from several starting structures in PBEsol, corrected for its size, and set against HSE06's band edges", "program": "VASP 6.6.1, with our DFT code for the band edges and the permittivity, and pydefect 0.10.1 for the correction", "known_error": "Seven anion vacancies' levels were 0.6 eV from measured ones on average; formation energies were 0.5 eV off for Schottky and Frenkel pairs, nearly all in halides, and a like calculation of neutral oxygen vacancies was 0.8 eV off."}, "notes": ["The remaining notes are on the crystal's structure and ground state.", "The gap in r²SCAN+rVV10 is typically 20 to 30% too narrow, by our tests."], "caution": "Some of these results are doubtful; see the notes after them.", "structure": {"cell": {"a": 5.235, "b": 16.1, "c": 9.866, "beta": 120.79}, "sites": [["Na", "4e", 0.2431, 0.1501, 0.3197], ["Zn", "4e", 0.4801, 0.6882, 0.3931], ["H", "4e", 0.0944, 0.5623, 0.5933], ["H", "4e", 0.2216, 0.6097, 0.7775], ["H", "4e", 0.2348, 0.5122, 0.9753], ["H", "4e", 0.2665, 0.1233, 0.675], ["H", "4e", 0.3825, 0.093, 0.869], ["C", "4e", 0.2525, 0.6078, 0.6759], ["C", "4e", 0.4265, 0.0842, 0.7727], ["P", "4e", 0.1563, 0.7082, 0.5811], ["P", "4e", 0.3345, 0.5231, 0.2192], ["O", "4e", 0.0152, 0.5382, 0.1723], ["O", "4e", 0.1478, 0.2355, 0.9459], ["O", "4e", 0.1476, 0.7005, 0.4231], ["O", "4e", 0.3802, 0.5425, 0.0753], ["O", "4e", 0.3987, 0.7309, 0.19], ["O", "4e", 0.4336, 0.0756, 0.1447]], "relaxed_in": "r²SCAN+rVV10", "starting_structure": "a measured one from the Crystallography Open Database"}, "values": {"host_band_gap_eV": 6.58, "stable_charges": [0], "further_charges_may_be_stable": true, "transition_levels": [], "formation_energy_with_fermi_level_at_valence_band_top_eV": {"0": 0.5}, "formation_energy_with_fermi_level_in_mid_gap_eV": 0.5, "growth_for_these_energies": {"chemical_potentials_from_elements_at_0_K_eV": {"O": -3.25}, "in_equilibrium_with": ["the phases into which the crystal would decompose, in its place", "elemental C", "solid CH₄ from the Materials Project", "solid ZnP₂ from the Materials Project", "solid NaPO₃ from the Materials Project", "solid Zn₂P₂O₇ from the Materials Project", "solid Na₂ZnP₂O₇ from the Materials Project"]}}, "ground_state": {"method": "r²SCAN+rVV10", "program": "our DFT code", "energy_above_hull_meV_per_atom": 30, "magnetic_order": "none"}, "notes_on_the_results": {"notes": ["Charges from +2 to −2 were calculated, in a supercell of 136 atoms whose images lie 9.9 Å apart. There, at one mean-value k-point, away from Γ, VASP relaxed ten defect structures with PBEsol, and then, with r²SCAN+rVV10, the best at each charge that the defect held. A relaxation stops, often at its first step in the second functional, once it is predicted to gain under 4 meV more in the first or 8 meV in the second, and that gain is counted. One that runs out of steps may have up to 50 meV left. The size correction (after Kumagai and Oba) uses a static permittivity of 4.7 to 5.1 by axis. Of three sites it is on the one that is lowest at a charge of 0, by 0.27 and 0.51 eV in PBEsol. Its other charges were started only there, and on another site its levels may differ. Of the six sites that O has, only three were calculated.", "Aligned by the mean electrostatic potential, HSE06's valence-band top lies 0.71 eV below r²SCAN+rVV10's, and its conduction-band bottom 0.47 eV above r²SCAN+rVV10's, whose gap is 5.40 eV with the supercell's settings. Unless it is said below, a deep level stays put while those edges move, so its depth changes by that edge's shift.", "At a charge of 0, one H atom nearby moves 1.0 Å, into the empty site, and then has 1 P at 1.41 Å. At a charge of +2, one H atom nearby moves 1.1 Å away from the site, and then has 1 O at 0.99 Å.", "By these energies the crystal can't form from H₂ and O₂ at 1000 K and 1 bar (−0.71 eV for H and −1.10 eV for O), so, of the growths that its competing phases allow, the one that needs the least of those gases is taken, whether or not it is the best. These energies put the crystal 30 meV per atom above its competing phases of other formulas, which is within the functional's error, so it is taken as level with them, which narrows the chemical potentials' range or fixes them.", "The following capture's numbers are only for information, and aren't settled, since the energy of one of its two charges isn't. At a charge of +2 the defect can capture an electron from the conduction-band bottom, which frees 5.02 eV. The atoms then move, by 4.4 amu^½ Å in mass-weighted distance, and give 2.41 eV to phonons, so the emission peaks at 2.61 eV. Of that relaxation, 0.28 eV is the correction for the cell's size, mostly for the ions' polarisation beyond it. The motion and its forces are only those within the cell. By the forces that set off that motion, the phonons' mean energy is 70 meV, and so the Huang–Rhys factor is 34. That makes the band 0.96 eV wide at half its height in the cold, and 1.03 eV at 300 K. The two states' parabolas cross 0.71 eV up, which is the classical barrier to capture without light. Any error in HSE06's gap passes into these energies. This capture is at the level (+2/+1), 1.56 eV above the valence-band top and 5.02 eV below the conduction-band bottom. That isn't among the levels above, since the state at a charge of +1 misses being stable by 0.05 eV where it comes nearest. In that state, with one unpaired electron and 80% of the atoms' spin on one P and two O, one H atom nearby moves 1.0 Å away from the site, and then has 1 O at 0.98 Å.", "At a charge of +2, but for the move of the valence-band top to HSE06's, holes are bound hardly more deeply than in the perfect crystal, if at all, and may lie on the host. So that charge isn't counted. Whether a charge more positive than 0 is stable isn't known, since that turns on an energy that this method can't give.", "These numbers aren't settled, and are only for information. With the Fermi level at the valence-band top, the formation energy came out at −2.50 eV at a charge of +2 and −0.95 eV at +1. Counted from the valence-band top, the runs put the level (+2/0) at 1.50 eV.", "Only the nearest neighbours are listed, so longer bonds may be left out. HSE06 often makes so wide a gap too narrow, by a few tenths of an eV or, in the widest, by over 2 eV, so levels may lie further from one edge or both than is given, and one just inside the true gap may be missed. The edges' error also passes into the formation energies of charged states, and of those with a shallow or localised carrier."]}, "run_times": {"this_property": ["Our DFT code, r²SCAN single point, 2 runs (68 atoms): 12 s (12 k-points) and 19 s (56 k-points) on 16 vCPUs (AMD EPYC).", "Our DFT code, r²SCAN single point with band energies, 4 runs (68 atoms): from 13 s (12 k-points, bands at 10 k-points) to 31 s (30 k-points, bands at 4 k-points) on 16 vCPUs, summing to 86 s.", "Our DFT code, HSE06 single point (68 atoms, 8 k-points): 3.2 min on 32 vCPUs (Intel Xeon).", "Our DFT code, r²SCAN DFPT Γ-point phonons, permittivity and Born charges with their ground state (68 atoms, 12 k-points, further k-points of its own for the field's response): 5.5 min on 16 vCPUs (Intel Xeon).", "pydefect, finite-size charge corrections, 11 runs: 2 to 3 s each on 4 vCPUs, summing to 23 s.", "Its runs, timed or not, include those on the perfect crystal, and any on an element, but not those behind its hull of competing phases."]}}